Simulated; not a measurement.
{"formula": "Cu3ZnCr8Se16", "space_group": "R3m", "property": "orbital make-up of the electronic states", "method": {"name": "r²SCAN, with Löwdin's projections of the states", "program": "our DFT code", "known_error": "In our tests on 61 crystals, our DFT code and VASP agreed within 0.05 eV on a centre and 1 point on a share nine times in ten, but another choice of orbitals often changes a share by 10 to 60% of itself, and typically moves a centre by 0.1 eV, or by 0.3 for an early metal's d and 0.7 for a metal's p."}, "notes": ["Our DFT code projects the states on free atoms' orbitals, made orthogonal by Löwdin's method, and our own script averages over energy, so counts and shares are approximate.", "A shell's centre is the mean energy of the middle 80% of its filled states, over all its element's atoms, and its marks are the means around their 10% and 90% points. Its count includes its share of the bonds, so a formally empty shell has one too.", "In our tests against measurement (in arXiv:1505.05245 and arXiv:2007.11150), r²SCAN put the d states of Zn and Cd 1.6 to 3.2 eV too high.", "Energies are from the Fermi level, and states are counted down to −12 eV, or −17 for Zn 3d, Cr 3d and Se 4p. A shell may have gaps between its marks, so its centre is a mean and needn't be a level. Weight in a distant band can pull a mark far out, and the centre too.", "Densities of states are of both spins, and are converged to about 5%, except beside narrow peaks and in dips. Those at the Fermi level are averaged over about 0.1 eV, so beside a steep edge they take in its tail.", "The rest of the states lies in shells that aren't named, such as most elements' outer s, or in no orbital, as between the atoms. Most metals' empty p shells aren't projected on, so their neighbours' counts and shares take in part of that weight.", "These states are calculated without spin–orbit coupling, which would split Se 4p.", "The remaining notes are on the crystal's structure and ground state.", "Without a U, r²SCAN can turn an insulating sulfide or selenide with moments into a metal, as r²SCAN did GaV₄S₈ in our tests, though most such metals had no gap in HSE06 either.", "r²SCAN can give a metal moments that are too large, or that the real one lacks, and can choose the wrong order."], "values": {"filled_shells": {"Cu 3d": {"electrons_per_atom": 9.7, "centre_eV": -2.19, "lower_mark_eV": -3.6, "upper_mark_eV": -0.9}, "Zn 3d": {"electrons_per_atom": 10.0, "centre_eV": -7.15, "lower_mark_eV": -7.2, "upper_mark_eV": -6.7}, "Cr 3d": {"electrons_per_atom": 4.7, "centre_eV": -2.14, "lower_mark_eV": -4.8, "upper_mark_eV": -0.9}, "Se 4p": {"electrons_per_atom": 4.6, "centre_eV": -3.03, "lower_mark_eV": -5.1, "upper_mark_eV": -0.9}}, "states_at_the_fermi_level_per_eV_per_atom": 0.36, "mean_states_per_eV_per_atom_in_ranges_from_the_fermi_level": {"−1.5 to 0 eV": 0.88, "−0.3 to 0 eV": 0.3, "0 to 0.3 eV": 0.27, "0 to 1.5 eV": 0.13}, "shares_at_the_fermi_level_percent": {"Se 4p": 65, "Cr 3d": 19, "Cu 3d": 12, "the rest": 3}, "states_at_the_fermi_level_per_eV_per_atom_of_its_element": {"Cu 3d": 0.42, "Zn 3d": 0.014, "Cr 3d": 0.24, "Se 4p": 0.42}}, "structure": {"cell": {"a": 7.37, "c": 36.041}, "sites": [["Cu", "3a", 0, 0, 0], ["Cu", "3a", 0, 0, 0.1249], ["Cu", "3a", 0, 0, 0.5], ["Zn", "3a", 0, 0, 0.6249], ["Cr", "3a", 0, 0, 0.3134], ["Cr", "3a", 0, 0, 0.8121], ["Cr", "9b", 0.1654, 0.8346, 0.8949], ["Cr", "9b", 0.1657, 0.8343, 0.3964], ["Se", "3a", 0, 0, 0.1907], ["Se", "3a", 0, 0, 0.4341], ["Se", "3a", 0, 0, 0.6924], ["Se", "3a", 0, 0, 0.9336], ["Se", "9b", 0.1542, 0.8458, 0.269], ["Se", "9b", 0.1574, 0.8426, 0.7696], ["Se", "9b", 0.1762, 0.8238, 0.0223], ["Se", "9b", 0.1763, 0.8237, 0.5215]], "relaxed_in": "r²SCAN", "starting_structure": "a calculated one from the Materials Project"}, "ground_state": {"method": "r²SCAN", "program": "our DFT code", "energy_above_hull_meV_per_atom": 3, "magnetic_order": "ferromagnetic"}, "notes_on_the_results": {"notes": ["Within 1.5 eV of the Fermi level the density of states, per eV and atom and averaged over about 0.1 eV, is highest (1.88) at −1.30 eV. It stays above half of that from −2.63 to −0.88 eV, which reaches beyond those 1.5 eV. Unaveraged, it is under 0.002, as in a gap or a very light band, from about +0.53 to +1.08 eV.", "The remaining notes are on the crystal's structure and ground state.", "The ground state's Fermi level lies about 0.5 eV below a gap of about 0.5 eV, with 3 holes between them for every 28 atoms."]}, "run_times": {"this_property": ["Our DFT code, r²SCAN single point with density of states (28 atoms, 6×6×6 k-mesh, 11×11×11 k-mesh for the density of states, spin-polarised): 15 min on 16 vCPUs (AMD EPYC)."]}}